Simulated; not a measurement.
{"formula": "LaNiO3", "space_group": "I4/mcm", "property": "optical response and colour of a metal", "method": {"name": "r²SCAN+U (U = 2.4 eV on Ni)", "program": "dft", "known_error": "In our tests on 21 metals, its reflectance near 633 nm missed the measured one by 4 percentage points in the median, but by 19 to 28 in copper, TiN and AuAl₂, and in an earlier test by 38 in VN."}, "notes": ["The spectrum is that of independent particles, without local fields or spin–orbit coupling. The free electrons' damping isn't calculated, but taken as 0.1 eV. The transitions between bands are smeared by 0.1 eV, and their lifetimes, which would smooth peaks and dips, are left out.", "A reflectance is a flat surface's at normal incidence, and the colour is that of its mirror reflection in daylight. They and ε are means over polarisations. The film is free-standing and has that mean ε, and the sunlight is AM1.5G. The sphere is far smaller than the wavelength, and a value for a range is a mean over photon energy. The dip is the lowest clear local minimum from 390 to 750 nm, and its place is only rough.", "These are the figures of the magnetic order that is given, and can change much with that order. The plasma energy and colour can be far off if the moments are false. r²SCAN+U misplaces the f levels of La, so the transitions from or to them are unreliable.", "The lowest plasmon is taken as the first energy at which ε₁ rises through zero with an ε₂ under 2, or under 5 if that zero is sharp. The strongest peak of energy loss can lie far higher. Over 8 eV ε₁ often grazes zero, so the plasmon can be many eV wide, and another zero could have counted. Its energy hasn't been tested against measurement.", "The remaining notes are on the crystal's structure and ground state.", "r²SCAN+U can choose the wrong magnetic order, or give one to a crystal that really has none."], "caution": "The crystal's structure or ground state is in some doubt; see the notes after the results.", "values": {"unscreened_plasma_energy_of_free_electrons_eV": 3.06, "least_unscreened_plasma_energy_over_polarisations_eV": 2.9, "polarisation_of_plasmon_and_onset": "along c", "lowest_plasmon_eV": 10.77, "interband_onset_eV": null, "reflectance_percent": {"450 nm": 14, "550 nm": 15, "633 nm": 19, "650 nm": 21}, "permittivity_at_633_nm": {"ε1": 1.3, "ε2": 3.5}, "dip_in_reflectance": {"wavelength_nm": 500, "reflectance_percent": 12}, "interband_ε2": {"0.5 eV": 4.2, "0.75 eV": 5.0, "1 eV": 7.2, "1.25 eV": 7.4, "1.5 eV": 5.3, "2 eV": 3.3, "3 eV": 2.6, "5 eV": 1.1}, "colour_CIELAB": {"L*": 46, "a*": 8, "b*": 4, "C*": 9}, "sunlight_absorbed_by_an_opaque_piece_percent": 70, "daylight_through_a_10_nm_film_percent": 74, "width_of_hyperbolic_range_eV": 0.0, "absorption_of_a_small_sphere_in_water_um2_per_um3": {"400 to 700 nm": 17, "700 to 1350 nm": 18}, "mean_interband_ε2_from_800_to_2500_nm": 6.1}, "structure": {"cell": {"a": 5.402, "c": 7.774}, "sites": [["La", "4b", 0, 0.5, 0.25], ["Ni", "4c", 0, 0, 0], ["O", "4a", 0, 0, 0.25], ["O", "8h", 0.2069, 0.7069, 0]], "relaxed_in": "r²SCAN+U (U = 2.4 eV on Ni)", "starting_structure": "a calculated one from the Open Quantum Materials Database"}, "ground_state": {"method": "r²SCAN+U", "program": "dft", "energy_above_hull_meV_per_atom": 0, "magnetic_order": "ferromagnetic"}, "notes_on_the_results": {"notes": ["The free electrons' plasma energy is 3.06 eV (2.9 across c and 3.4 along c). The plasmon is given for light polarised along c, where the crystal conducts best. That polarisation's ε₁ first rises through zero at 1.80 eV, but with an ε₂ of 2.7 that is too damped to count as a plasmon. With such a loss a zero counts only if its width is under a fifth of its energy, and this one's width is 0.68 eV. The lowest zero that is sharp, or has little loss, is the plasmon at 10.77 eV.", "Up to 8 eV, the mean ε₂ of the transitions between bands has local peaks of 7.7 at 1.2 eV, 3.1 at 3.6 eV and 5.6 at 6.3 eV. For light polarised along c, the ε₂ of the transitions between bands is already over 1 at 0.3 eV, the lowest energy that is looked at, so no onset is given. But it falls under 1 higher up. Counting only energies below 5 eV, it stays there longest from 4.06 eV, and that stretch ends at 5.12 eV. A clear window, in which it stays under 1 just above the plasmon, is looked for only where the plasmon lies under 5 eV.", "At 633 nm, depending on the polarisation, it reflects 22% across c and 15% along c, a contrast of 6 points by the unrounded values.", "Between 0.5 and 5 eV, a small sphere of it in water absorbs with its most prominent peak at 1.63 eV, where its cross-section for each volume is 25 μm² per μm³ and ε is −1.5 + 3.5i for the polarisation that absorbs most. The sphere's plasmon needs ε₁ near −3.5 and a small ε₂.", "From 0.93 eV to 1.79 eV, ε₁ is negative for one polarisation and positive for another. But to count as hyperbolic it has to be larger in size than ε₂ in both, and no such range is 0.05 eV wide. Within that stretch it comes nearest at 1.73 eV, where ε is 0.94 + 4.9i across c and −0.57 + 3.0i along c.", "The remaining notes are on the crystal's structure and ground state.", "The crystal's relaxation began in space group Fmmm with 10 atoms in the primitive cell, and ended within 0.03 Å of the higher symmetry of space group I4/mcm.", "The crystal comes out as a metal with its U, which suits insulators: a U favours moments, and an order of charges or orbitals that would open a gap can be missed."]}, "run_times": {"this_property": ["r²SCAN+U single point with independent-particle optics (10 atoms, 9×9×9 k-mesh, 121 bands, k·p interpolation between the k-points, spin-polarised): 78 s on 16 vCPUs (Intel Xeon)."]}}